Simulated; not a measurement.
{"formula": "RbDyS2", "space_group": "R-3m", "property": "band gap under pressure", "method": {"name": "r²SCAN+rVV10, from cells of slightly less and more volume with the shape and atoms relaxed, at 0 K", "program": "our DFT code", "known_error": "In our tests of r²SCAN on nine mostly stiff crystals without moments, the gap's dE/d ln V was on average 1.0 eV from the measured one and its dE/dP 7 meV per GPa, though a soft crystal's error per GPa can be many times that; none of those tests used our PAW files with 4f in the core."}, "notes": ["With 4f held in the core, the band edges are those of the other electrons, and the real crystal may have a 4f level between them.", "The remaining notes are on the crystal's structure and ground state.", "Dy is calculated as trivalent, with its 4f electrons held in the core, so their moment and levels are left out. Its PAW file is pslibrary's, regenerated with an added f projector that was set by agreement with VASP.", "The gap in r²SCAN+rVV10 is usually too narrow, but the 4f levels that are left out, above all Pr's and Tb's, can really lie inside a wide gap, and make the real one narrower still."], "values": {"gap_slope_with_pressure_meV_per_GPa": -45.0, "gap_slope_with_log_volume_eV": 2.23, "least_direct_gap_slope_with_log_volume_eV": 2.28, "hydrostatic_bulk_modulus_GPa": 49.5}, "structure": {"cell": {"a": 4.036, "c": 22.828}, "sites": [["Rb", "3a", 0, 0, 0], ["Dy", "3b", 0, 0, 0.5], ["S", "6c", 0, 0, 0.2312]], "relaxed_in": "r²SCAN+rVV10", "starting_structure": "a measured one from the Crystallography Open Database"}, "ground_state": {"method": "r²SCAN+rVV10", "program": "our DFT code", "energy_above_hull_meV_per_atom": 0, "band_gap_eV": 2.59, "magnetic_order_without_4f_moments": "none"}, "notes_on_the_results": {"notes": ["With 2% less and more volume (steps of 0.02 in ln V), and the shape and atoms relaxed, the pressure changes by +1.04 and −0.94 GPa, which is a bulk modulus of 49.5 GPa. Each 1% of volume changes a by 0.32% and c by 0.36%.", "The r²SCAN+rVV10 gap changes by −46 meV when squeezed and by +43 meV when stretched, so dE/d ln V is 2.23 eV and dE/dP is −45.0 meV per GPa.", "The least direct gap changes by −49 meV when squeezed and by +42 meV when stretched, so its dE/d ln V is 2.28 eV and its dE/dP is −46.1 meV per GPa."]}, "run_times": {"this_property": ["Our DFT code, r²SCAN+rVV10 relaxation in a fixed cell, 5 runs (4 atoms, 432 k-points): from 8 s (1 step) to 15 s (3 steps) on 4 vCPUs (AMD EPYC), summing to 57 s.", "Our DFT code, r²SCAN+rVV10 single point with band energies, 3 runs (4 atoms, 100 k-points, bands at 39 k-points): 6 s each on 4 vCPUs (AMD EPYC), summing to 18 s.", "Together these used 5.0 vCPU-minutes."]}}